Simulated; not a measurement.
{"formula": "Cr2O2(PO4)(P2O7)", "space_group": "P2_1/c", "property": "Bader charges", "method": {"name": "r²SCAN+U (U = 1 eV on Cr), with Bader's analysis of the density", "program": "our DFT code", "known_error": "In our tests on over 100 crystals, our DFT code's and VASP's mean charges of an element differed by 0.01 e in the median, and by about 0.3 e at most, in perchlorates, where our DFT code's match a calculation with all the electrons."}, "notes": ["Sites are numbered by element in the order of the structure's list, and are given only where an element's atoms differ by 0.05 e or more.", "A Bader charge is not an oxidation state: in a salt it's usually smaller, and in an alloy it also counts how the atoms share the space.", "Our own script averages the atoms' charges, and gives any maximum of the density on a bond between two like atoms of a non-metal or metalloid to those atoms.", "Electrons between the atoms, as in an electride, count as an atom's unless the density has a maximum there.", "The remaining notes are on the crystal's structure and ground state.", "r²SCAN+U can choose the wrong magnetic order, or give one to a crystal that really has none."], "caution": "The crystal's structure or ground state is in some doubt; see the notes after the results.", "structure": {"cell": {"a": 6.114, "b": 21.396, "c": 8.427, "beta": 125.98}, "sites": [["Cr", "4e", 0.0562, 0.0635, 0.2878], ["Cr", "4e", 0.2418, 0.7116, 0.956], ["P", "4e", 0.0392, 0.5827, 0.6514], ["P", "4e", 0.1459, 0.2044, 0.4231], ["P", "4e", 0.4805, 0.1024, 0.2099], ["O", "4e", 0.011, 0.7369, 0.6937], ["O", "4e", 0.0259, 0.0195, 0.7997], ["O", "4e", 0.0637, 0.1506, 0.2764], ["O", "4e", 0.0727, 0.1896, 0.5651], ["O", "4e", 0.1514, 0.5746, 0.5337], ["O", "4e", 0.2041, 0.6223, 0.8313], ["O", "4e", 0.2107, 0.0541, 0.5102], ["O", "4e", 0.2516, 0.1161, 0.9858], ["O", "4e", 0.2882, 0.7231, 0.5469], ["O", "4e", 0.2958, 0.5679, 0.2794], ["O", "4e", 0.3636, 0.0589, 0.286], ["O", "4e", 0.4432, 0.6669, 0.1972], ["O", "4e", 0.4504, 0.2143, 0.5482]], "relaxed_in": "r²SCAN+U (U = 1 eV on Cr)", "starting_structure": "a calculated one from the Alexandria database"}, "values": {"mean_charges_e": {"Cr": 2.27, "P": 3.89, "O": -1.25}, "charges_of_unlike_sites_e": {"O1": -1.36, "O2": -1.32, "O3": -1.36, "O4": -1.36, "O5": -1.35, "O6": -1.41, "O7": -0.48, "O8": -1.58, "O9": -0.45, "O10": -1.4, "O11": -1.39, "O12": -1.4, "O13": -1.37}, "mean_basin_volumes_Å3": {"Cr": 6.3, "P": 2.8, "O": 15.2}}, "ground_state": {"method": "r²SCAN+U", "program": "our DFT code", "energy_above_hull_meV_per_atom": 97, "magnetic_order": "ferromagnetic"}, "notes_on_the_results": {"notes": ["The basins leave out 2% of the cell, where the density is under 0.001 electrons per bohr³.", "The remaining notes are on the crystal's structure and ground state.", "The ground state's Fermi level lies about 0.3 eV below a gap of about 1.1 eV, with 4 holes between them for every 72 atoms.", "The crystal comes out as a metal with its U, which suits insulators: a U favours moments, and an order of charges or orbitals that would open a gap can be missed."]}, "run_times": {"this_property": ["Our DFT code, r²SCAN+U single point with Bader charges (72 atoms, 120 k-points, spin-polarised): 5.9 min on 32 vCPUs (AMD EPYC)."]}}